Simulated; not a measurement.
{"step": "CNH* → CN* + H*", "face": "Pt(111)", "about": "Part of a network of reactions for the thermal atomic layer deposition of Pt on itself. The slab was cut from the crystal at rev-vdW-DF2's lattice (a = 3.954 Å), and is 6.8 Å thick, with its lowest 50% of atoms held. In rev-vdW-DF2's tests of this slab with Cl, CO and an adatom, a finer k-mesh than the energies' moved an energy of adsorption by up to 0.02 eV (1.5%), a wider cell (where the site was the same) by 0.03 eV (1.7%), and more held layers by 0.04 eV (2.7%), where the percentages are of those energies' mean size.", "method": "Plane-wave PAW DFT in our DFT code. rev-vdW-DF2 made the structures and vibrations, from starts that learned potentials proposed, and r²SCAN+rVV10, optB88-vdW and RPBE are single points on those structures. optB88-vdW is close kin to rev-vdW-DF2, so their agreement shows little, and RPBE has no dispersion, so it binds large fragments too weakly. A star marks what is adsorbed. Each fragment is alone in its cell on a clean face, where a film that grows is crowded and rough. Energies are electronic, with no zero-point energy unless they say so. The slab is Pt76, with its lowest 38 atoms held, in a cell of 1.29 nm² by 22.5 Å, with a dipole correction. Its k-mesh is 2×2 shifted for structures and 3×3 shifted for energies, which are extrapolated from a Gaussian smearing of 0.2 eV. Each energy had a search for lower electronic states. rev-vdW-DF2's also tested for a magnet, and the other methods have spin only where it found one. Wavenumbers are with the slab held still, so by the reduced mass the stretch of a bond to one of its atoms is too low, by up to about half where that atom is much the lighter. Reactants and products are each at their lowest found, and apart, from runs that aren't among those timed here. Atoms count as bonded within 1.22 times the sum of their covalent radii plus 0.1 Å, and hollows of different stacking aren't told apart.", "search": "The learned potential PET-MAD began 18 scans and 40 guesses with the bonds half made, and refined the lowest, which it also tried at 24 other places. Another learned potential climbed from 32 copies of the lowest tops. DFT tried 3 of the lowest paths, and a lower one may exist. Moves between sites and conformers are taken to be faster than the step. One calculator jumped between all these structures, which is the likely cause of any warning on its trajectory's energy.", "known_errors": ["Against 15 barriers of small molecules on Ru, Rh, Ir and NiAl, derived from measurements (three are those of functionals that match molecular beams, one of them RPBE), the mean absolute error was 0.41 eV (46% of the mean size) in rev-vdW-DF2, 0.50 (55%) in r²SCAN+rVV10, 0.35 (39%) in optB88-vdW and 0.16 (18%) in RPBE. On average rev-vdW-DF2 put the 7 from the gas 0.56 eV (77%) too low, the 5 splittings on the surface 0.29 eV (31%) too low and the 3 recombinations 0.28 eV (22%) too high. In rev-vdW-DF2, 29 differences between them of over 0.2 eV (0.87 on average) were 58% off, and 86% had the right sign. So rev-vdW-DF2 missed our pass mark (0.2 eV and 25%, with differences under 50% off and 85% right in sign). RPBE met it. Trends between faces are barely tested. No measured case had a halogen, a precursor or a large ligand, or was on Mo or a silicide.", "A random 162 steps were searched again on PET-MAD alone, about three times as hard and from another seed. In rev-vdW-DF2 its top was over 0.1 eV lower (about 14% of a typical barrier) in 24, and that much higher in 11. Only 10 of the lower ones were converged saddles that lead to the products, and those were at most 0.5 eV lower.", "As a test of the program alone, VASP made r²SCAN+rVV10 single points on the same structures for 1099 steps of smaller fragments without spin. Its barriers differed from our DFT code's by a mean 0.004 eV (0.6% of their mean size), and by at most 0.03."], "outcome": "The top is a saddle that was converged on DFT's forces, with a negative curvature along its mode. DFT relaxations from its two sides gave the structures before and after it. Those could stop at 0.05 eV/Å, so either may be a shelf and no true minimum.", "top_above_the_reactants_eV": {"rev-vdW-DF2": 1.12, "r²SCAN+rVV10": 1.02, "optB88-vdW": 1.19, "RPBE": 1.33, "range": "0.31 eV, 27% of their mean size (0.17 eV without RPBE)"}, "reaction_energy_eV": {"rev-vdW-DF2": 0.56, "r²SCAN+rVV10": 0.36, "optB88-vdW": 0.63, "RPBE": 0.74, "range": "0.38 eV, 66% of their mean size (0.27 eV without RPBE)", "signs": "agree"}, "rates": {"about": "By transition-state theory, at kT/h over the highest in free energy of the top and the two sides, with no tunnelling, diffusion or count of equivalent paths. Where two fragments meet, a constant is per site, and is to be multiplied by both coverages. The adsorbate's atoms vibrate harmonically on a rigid slab, with imaginary modes and those under 50 cm⁻¹ raised to that, which understates the entropy of what is loosely bound.", "°C": [200, 300, 400], "forward": {"rev-vdW-DF2_zero_point_change_to_the_top_eV": -0.15, "rev-vdW-DF2_prefactor_over_the_top_at_300_°C_per_s": "1.8e+12", "log10_rate_constant_per_s": {"rev-vdW-DF2": [1.8, 3.7, 5.0], "r²SCAN+rVV10": [2.9, 4.5, 5.7], "optB88-vdW": [1.2, 3.1, 4.5], "RPBE": [-0.4, 1.8, 3.4], "range": [3.3, 2.7, 2.3], "range_without_RPBE": [1.7, 1.4, 1.2]}}, "backward": {"rev-vdW-DF2_zero_point_change_to_the_top_eV": -0.02, "rev-vdW-DF2_prefactor_over_the_top_at_300_°C_per_s": "3.6e+12", "log10_rate_constant_per_s": {"rev-vdW-DF2": [6.7, 7.8, 8.5], "r²SCAN+rVV10": [5.7, 6.9, 7.8], "optB88-vdW": [6.8, 7.8, 8.5], "RPBE": [6.4, 7.5, 8.3], "range": [1.1, 0.9, 0.7], "range_without_RPBE": [1.1, 0.9, 0.7]}}}, "in_rev-vdW-DF2": {"apart": {"CNH*": "C to 3 Pt", "CN*": "C to 3 Pt; N to 1 Pt", "H*": "H to 3 Pt"}, "along_the_path": {"before": {"eV_against_the_top_on_the_structures_mesh": -1.03, "parting_N2–H3_Å": 1.03, "bonded": "C to 3 Pt; N to 1 Pt"}, "top": {"eV_against_the_top_on_the_structures_mesh": 0.0, "parting_N2–H3_Å": 1.48, "bonded": "C to 3 Pt; N to 1 Pt; H to 1 Pt"}, "after": {"eV_against_the_top_on_the_structures_mesh": -0.52, "parting_N2–H3_Å": 3.14, "bonded": "C to 3 Pt; N to 1 Pt; H to 1 Pt"}}, "at_the_top": {"bonds_to_the_slab_Å": {"C1–Pt(s)": [2.02, 2.05, 2.25], "N2–Pt(s)": [2.28], "H3–Pt(s)": [1.74]}, "own_bonds_Å": {"C1–N2": 1.25}, "bader_charge_e": -0.27, "bader_charges_e": {"C1": 0.5, "N2": -0.99, "H3": 0.22}, "work_function_eV": {"clean": 5.95, "with_it": 6.04}, "d_band_centre_of_the_bonded_atoms_when_clean_eV": -2.18, "largest_move_of_a_slab_atom_Å": 0.25, "wavenumbers_cm-1": "1127i 212 289 329 366 404 706 1086 1537", "structure_Å": "C1 0.00 0.00 1.20; N2 -0.84 0.51 1.98; H3 -2.17 0.05 1.53; Pt(s) -0.55 -1.56 0.00; Pt(s) -1.02 1.59 -0.02; Pt(s) 1.71 0.25 0.15; Pt(s) -3.13 -0.28 0.12"}}, "run_times": ["a search for a fragment's poses with the learned potential PET-MAD (79 atoms): 104 s on 16 vCPUs (Intel Xeon).", "a search for a step's saddles with the learned potential PET-MAD (79 atoms): 738 s on 16 vCPUs (AMD EPYC).", "rev-vdW-DF2 search for a saddle and its ends in our DFT code, with the learned potential PET-MAD choosing the steps (79 atoms): 954 s on 16 vCPUs (AMD EPYC).", "rev-vdW-DF2 relaxation of a slab in our DFT code (76 atoms): 85 s on 16 vCPUs (Intel Xeon).", "rev-vdW-DF2 single point on a slab in our DFT code, with a search for lower electronic states, 3 runs (76 to 79 atoms): 46 to 753 s each on 16 vCPUs (AMD EPYC, Intel Xeon).", "r²SCAN+rVV10 single point on a slab in our DFT code, with a search for lower electronic states, 2 runs (76 to 79 atoms): 208 to 257 s each on 16 vCPUs (AMD EPYC, Intel Xeon).", "optB88-vdW single point on a slab in our DFT code, with a search for lower electronic states, 2 runs (76 to 79 atoms): 69 to 71 s each on 16 vCPUs (AMD EPYC).", "RPBE single point on a slab in our DFT code, with a search for lower electronic states, 2 runs (76 to 79 atoms): 49 to 78 s each on 16 vCPUs (AMD EPYC).", "searches for saddles and their ends with a learned potential, and not DFT (79 atoms): 19 s on one shared H100.", "rev-vdW-DF2 force constants of an adsorbate by finite differences in our DFT code (79 atoms): 498 s on 16 vCPUs (Intel Xeon)."]}